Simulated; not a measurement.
{"formula": "BaPb2(CO3)2F2", "space_group": "R-3m", "property": "surface energy and band edges", "of": {"face": "(0 0 0 1)", "termination": "Pb, with CO3 at 0.49 Å beneath it as cut"}, "method": {"name": "r²SCAN+rVV10 on a slab, with HSE06 for the band edges that are marked so", "program": "dft", "known_error": "In our tests on ten faces, ionisation energies were on average 0.4 eV off in HSE06 and 0.8 in r²SCAN, and up to 1.1 and 1.7 too low (MgO), and seven faces' affinities 0.3 and 0.4 eV off on average, and up to 0.9 and 1.2; the surface energy is untested."}, "notes": ["The band edges are the crystal's own, and leave out the face's states in the gap.", "Layers, chains or molecules can stay where the learned potential left them, with forces under the limit, so the outer atoms' moves are unsure.", "The cut breaks no bond between nearest neighbours.", "The slab is bare and stoichiometric. A learned potential (PET-OMat) chose its cut and starting positions, from which r²SCAN+rVV10 relaxed it, with its middle held. A reconstruction may have been missed.", "The remaining notes are on the crystal's structure and ground state.", "The gap in r²SCAN+rVV10 is typically 20 to 30% too narrow, by our tests.", "With spin–orbit coupling a gap in r²SCAN+rVV10 is usually too narrow, so it needn't be nearer the real one than the gap without."], "caution": "Some of these results are doubtful; see the notes after them.", "structure": {"cell": {"a": 5.149, "c": 23.158}, "sites": [["Ba", "3a", 0, 0, 0], ["Pb", "6c", 0, 0, 0.2149], ["C", "6c", 0, 0, 0.4299], ["O", "18h", 0.1442, 0.8558, 0.5691], ["F", "6c", 0, 0, 0.3106]], "relaxed_in": "r²SCAN+rVV10", "starting_structure": "a measured one from the Crystallography Open Database", "slab": {"atoms": 39, "thickness_A": 23.2, "surface_cell": {"a": 5.15, "b": 5.15, "gamma": 120.0}}}, "values": {"surface_energy_J_per_m2": 0.25, "cleavage_energy_meV_per_A2": 31.8, "ionisation_energy_eV": 5.53, "electron_affinity_eV": 0.84, "ionisation_energy_hse06_eV": 5.95, "electron_affinity_hse06_eV": 0.52, "gap_at_face_eV": 4.53, "empty_surface_states_below_conduction_bottom_eV": 0.16, "tensile_surface_stress_averaged_over_directions_N_per_m": 0.7, "outer_atoms_move_out_from_slab_middle_A": {"Pb": 0.0}}, "ground_state": {"method": "r²SCAN+rVV10", "program": "dft", "energy_above_hull_meV_per_atom": 0, "magnetic_order": "none"}, "notes_on_the_results": {"notes": ["The lowest of the face's empty states lies only 1.01 eV under the vacuum level, and so may reach well outside the face.", "The values leave out spin–orbit coupling, which takes the crystal's gap from 4.69 to 4.29 eV, and can move both band edges."]}, "run_times": {"this_property": ["The learned potential PET-OMat, first guess at the structure, which DFT may not use (13 atoms): 10 s on 4 vCPUs (Intel Xeon).", "The learned potential PET-OMat, screening and relaxations of candidate slabs, 3 runs (at most 128 atoms): from 2.1 min (1 face) to 4.8 min (12 faces) on 16 vCPUs (AMD EPYC), summing to 9.1 min.", "r²SCAN+rVV10 relaxation in a fixed cell, 6 runs (cell with vacuum): from 11 s (26 atoms, 16 k-points, 5 steps) to 76 s (65 atoms, 8 k-points, 9 steps) on 16 vCPUs (Intel Xeon), summing to 3.7 min.", "r²SCAN+rVV10 single point, 6 runs: from 6 s (13 atoms, 4×4×4 k-mesh) to 26 s (39 atoms, 16 k-points, cell with vacuum) on 4 vCPUs (Intel Xeon), summing to 78 s.", "r²SCAN+rVV10 single point, 6 runs (cell with vacuum): from 11 s (39 atoms, 6 k-points) to 31 s (65 atoms, 12 k-points) on 16 vCPUs (Intel Xeon), summing to 2.2 min.", "r²SCAN+rVV10 single point with band energies, 3 runs (cell with vacuum): from 13 s (39 atoms, 16 k-points, bands at 12 k-points) to 70 s (65 atoms, 12 k-points, bands at 22 k-points) on 16 vCPUs (Intel Xeon), summing to 2.5 min.", "r²SCAN+rVV10 single point with band energies, 2 runs (13 atoms, bands at 1 k-point): 7 s (32 k-points) and 7 s (49 k-points) on 4 vCPUs (Intel Xeon).", "HSE06 single point with band energies (13 atoms, 32 k-points, bands at 4 k-points): 13 s on 16 vCPUs (AMD EPYC).", "HSE06 single point, 3 runs (cell with vacuum): from 20 s (26 atoms, 9 k-points) to 76 s (39 atoms, 9 k-points) on 16 vCPUs (Intel Xeon), summing to 2.6 min.", "Together these used 5.5 vCPU-hours.", "These runs were for 3 cuts of its faces together."]}}